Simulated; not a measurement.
{"formula": "LiMgPtO4", "space_group": "Imma", "property": "magnetic ordering temperature, exchange couplings and magnons", "method": {"name": "r²SCAN linear response, with a classical Monte Carlo", "program": "The DFT code and UppASD 6.0.2"}, "notes": ["These values belong to the calculated collinear order, which may well not be the real one, and another order would have others.", "The spins are turned slightly, with all the electrons free to relax, and the energy is mapped on E = −Σ J e·e over pairs of unit vectors, so a positive J favours parallel spins.", "The Curie–Weiss temperature is much rougher than an ordering temperature, and can have the wrong sign where couplings compete.", "A coupling's neighbours are the number of such pairs that an atom of its first site has, on average.", "An element's sites are numbered as they come in the structure.", "The values leave out spin–orbit coupling.", "The remaining notes are on the crystal's structure and ground state.", "Without a U, r²SCAN can turn an insulating oxide or halide with moments into a metal.", "r²SCAN can give a metal moments that are too large, or that the real one lacks, and can choose the wrong order."], "caution": "Some of these results are doubtful; see the notes after them.", "values": {"curie_temperature_K": 120, "mean_field_temperature_K": 159, "curie_weiss_temperature_K": 159, "model_keeps_the_order": true, "magnon_bandwidth_meV": 155, "spin_wave_stiffness_meV_Å2": 307, "exchange_stiffness_pJ_per_m": 1.6, "mean_spins_with_what_they_induce_μB": {"Pt": 0.97}, "chief_couplings": [{"pair": "Pt–Pt", "distance_Å": 3.04, "neighbours": 2, "J_meV": 7.6}, {"pair": "Pt–Pt", "distance_Å": 5.18, "neighbours": 4, "J_meV": 5.27}, {"pair": "Pt–Pt", "distance_Å": 5.96, "neighbours": 2, "J_meV": -1.1}, {"pair": "Pt–Pt", "distance_Å": 6.01, "neighbours": 4, "J_meV": 1.23}, {"pair": "Pt–Pt", "distance_Å": 6.01, "neighbours": 4, "J_meV": 0.04}, {"pair": "Pt–Pt", "distance_Å": 6.08, "neighbours": 2, "J_meV": 1.38}, {"pair": "Pt–Pt", "distance_Å": 8.47, "neighbours": 2, "J_meV": -1.9}]}, "structure": {"cell": {"a": 5.96, "b": 6.077, "c": 8.475}, "sites": [["Li", "4e", 0, 0.25, 0.6415], ["Mg", "4c", 0.25, 0.25, 0.25], ["Pt", "4a", 0, 0, 0], ["O", "8h", 0, 0.0191, 0.2299], ["O", "8i", 0.2215, 0.25, 0.003]], "relaxed_in": "r²SCAN", "starting_structure": "a calculated one from the Alexandria database"}, "ground_state": {"method": "r²SCAN", "program": "dft", "energy_above_hull_meV_per_atom": 65, "magnetic_order": "ferromagnetic"}, "notes_on_the_results": {"notes": ["An oxide or a halide without a gap is often a false metal, whose couplings can be far from the real crystal's.", "In this calculation it is a metal. The moment on O1 (0.25 μB) counts as induced, and not as a spin. Induced moments are by Hirshfeld's partitioning.", "All of one atom's couplings add up to: Pt +41.2 meV. The model fades them out between 12 and 24 Å, and each sum is of the faded ones, though the chief couplings are given whole.", "In the model this order is stable against every small turn, so no spiral, canting or other order lies lower.", "Moments this small change their size as they turn, which the model leaves out, so the temperatures may be wrong by a factor of two or more.", "The magnons are from linear spin-wave theory without anisotropy. Their stiffness is the geometric mean of three principal values that run from 210 to 390 meV Å². The higher magnons would be broadened by the electrons' spin flips. The model holds these small moments at a fixed size, so its magnons may be far off.", "The response is on a k-mesh of 600 points, with a smearing of 0.1 eV.", "A metal's distant couplings converge slowly. In our test on 142 metals of up to 16 atoms, by the force theorem, a k-mesh 1.5 times as fine, with the couplings faded out by 36 Å, changed the mean-field temperature by a median 1%. It changed those stiffnesses and magnon speeds that we would give as values by a median 3%, and one in ten by over 14%, and it reversed the order's stability against small turns in 9 of the metals.", "The remaining notes are on the crystal's structure and ground state.", "Spin–orbit coupling takes the ground state's density of states at the Fermi level from 0.46 to 0.37 per eV per atom."]}, "run_times": {"this_property": ["r²SCAN single point (14 atoms, 5×5×5 k-mesh, spin-polarised, light settings): 16 s on 4 vCPUs (Intel Xeon).", "r²SCAN single point with exchange couplings (14 atoms, 600 k-points, spin-polarised): 4.7 min on 8 vCPUs (Intel Xeon).", "UppASD, classical Heisenberg Monte Carlo temperature scan with the model's ground state and spin waves (2 spins and 754 couplings per cell, supercells of some thousands of spins): 3.8 min on 2 vCPUs (AMD EPYC).", "Together these used 46 vCPU-minutes."]}}